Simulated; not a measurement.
{"formula": "MnAlGe", "space_group": "P4/nmm", "property": "dilute substitutional solute", "of": {"solute": "P"}, "method": {"name": "r²SCAN supercell, relaxed in a fixed cell and corrected for its strain", "program": "dft", "known_error": "In pure non-magnetic metals, plain r²SCAN missed 22 measured heats of solution by 0.13 eV on average and up to 0.5, 32 changes of volume by 0.6 Å³ and up to 3.8, with transition metals' the worst, and 18 bindings with a vacancy by 0.07 eV and up to 0.2, and all three heats at saturation were 0.3 to 0.7 eV too high; no compound was checked; no magnet was checked in this functional."}, "notes": ["One atom of P took the place of one of Ge or Al or Mn in a ferromagnetic supercell of 48 atoms that repeats every 9.8 Å, and the atoms were relaxed in the fixed cell. Each of three unlike sites was calculated.", "The remaining notes are on the crystal's structure and ground state.", "r²SCAN can give a metal moments that are too large, or that the real one lacks, and can choose the wrong order."], "values": {"replaces": "Ge", "heat_of_solution_from_its_element_eV": -0.41, "chemical_potential_of_the_replaced_atom_for_that_heat_from_its_element_eV": 0.0, "heat_of_solution_at_saturation_eV": 0.74, "change_of_volume_Å3_per_solute_atom": -2.4}, "structure": {"origin_choice": 2, "cell": {"a": 3.859, "c": 5.981}, "sites": [["Mn", "2a", 0.75, 0.25, 0], ["Al", "2c", 0.25, 0.25, 0.2997], ["Ge", "2c", 0.25, 0.25, 0.7182]], "relaxed_in": "r²SCAN", "starting_structure": "a measured one from the Crystallography Open Database"}, "ground_state": {"method": "r²SCAN", "program": "dft", "energy_above_hull_meV_per_atom": 20, "magnetic_order": "ferromagnetic"}, "notes_on_the_results": {"notes": ["Its heat of solution on Ge is −0.41 eV, counted from black P (space group Cmce; measured enthalpies usually start from red P or else from white P, which lies higher), so dissolving it gives off heat. That is for the growth of the host that favours the solute most, with a chemical potential, counted from the element at 0 K, of 0.00 eV for Ge, in equilibrium with elemental Ge. The heat would be 0.83 eV on Al and 1.85 eV on Mn, in the growth that favours each. So those differences needn't be site preferences. The P prefers the site of Ge to that of Al by 1.42 eV where the host is grown poorest in Ge or Mn, and the site of Ge to that of Al by 1.24 eV where it is poorest in Al. At saturation the heat on Ge is 0.74 eV, with chemical potentials, counted from the elements at 0 K, of −1.15 eV for P and 0.00 eV for Ge, in equilibrium with elemental Ge, solid MnAl from the Materials Project, solid AlP from the Materials Project and solid Mn₅Ge₃ from the Materials Project. The higher the heat at saturation, the less dissolves.", "With the P on Ge, relaxing moves the nearest atoms: 5 Al by 0.02 Å inwards on average; 4 Mn by 0.04 Å inwards. The P ends 0.07 Å off the site, and as nearest neighbours has 4 Mn at 2.47 Å and 5 Al at 2.49 to 2.73 Å. By the cell's stress and the host's bulk modulus, each atom of P would shrink the crystal by 2.4 Å³, or 16% of a mean atom's volume. The P has next to no moment. It changes the crystal's net moment by +1.12 μB.", "On Al the P would change the volume by +4.8 Å³, and has 4 Mn at 2.44 Å and 5 Ge at 2.67 to 2.79 Å. On Mn it would change the volume by +11.5 Å³, and has 4 Mn at 2.52 Å, 4 Al at 2.69 Å and 4 Ge at 2.75 Å.", "No site between the atoms was calculated. Each cell was relaxed again after the P had been pushed 0.3 Å off its place, so that no symmetry could hold it. That gained no more than 0.02 eV. A lower form may still have been missed. Zero-point motion and the entropy of vibrations are left out."]}, "run_times": {"this_property": ["Choice of a supercell: 4 s on 16 vCPUs (AMD EPYC).", "r²SCAN single point (6 atoms, 1,536 k-points, spin-polarised): 21 s on 4 vCPUs (Intel Xeon 6975P-C).", "r²SCAN single point, 2 runs (6 atoms, 1,536 k-points, spin-polarised): 19 to 20 s each on 4 vCPUs (AMD EPYC).", "r²SCAN single point, 3 runs (48 atoms, 192 k-points, spin-polarised): 95 s to 2.0 min each on 16 vCPUs (AMD EPYC), summing to 5.4 min.", "r²SCAN relaxation in a fixed cell, 9 runs (48 atoms, 3×3×3 k-mesh, spin-polarised): from 38 s (4 steps) to 1.8 min (5 steps) on 16 vCPUs (AMD EPYC), summing to 9.5 min.", "Together these used 4.1 vCPU-hours.", "Its runs, timed or not, include those on the perfect crystal, but not any shared ones behind its elements' energies and its competing phases."]}}